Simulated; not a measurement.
{"material": "amorphous Hf₆₈Ta₂₆Zr₆ oxide", "family": "amorphous high-κ oxides", "design": {"base": "Hf", "second": "Ta", "second_percent": 26, "third": "Zr", "third_percent": 6, "fourth": null, "fourth_percent": 0, "nitrogen": 0}, "nominal_atomic_percent": {"Hf": 21.73, "O": 68.05, "Ta": 8.31, "Zr": 1.92}, "method": "One cell of this glass, which learned potentials quenched from the melt and DFT then relaxed. One cell's values scatter about the glass's. Springs kept the hot anions from pairing. So fast a quench leaves more disorder than a real glass has, and the composition may really crystallise or unmix. VASP then calculated the cells in r²SCAN+rVV10 at one k-point, without spin. A cell counts as relaxed if no force is over 0.15 eV/Å. A learned potential proposes how the ions follow a strain or a field, and directions in which it slides are pinned. That can leave one cell's modulus a fifth too high. The moduli are Voigt's averages, an upper bound. Neighbours are counted within 1.32 times the cation's usual distance to its three nearest anions, and their means are over the cations. The mean bond length averages each kind of bond's median. The formation energy is from the elements' crystals and molecules, whose runs had their own cutoff and k-meshes, with no correction. The electrons' responses are plain r²SCAN's. The spectrum is of independent electrons on a finer mesh, with the empty bands raised by HSE06's shift. Tauc's line is fitted where α is 30,000 to 200,000 per cm, and no gap is given where it ends well below the cells' lowest transitions. The index is at 633 nm, from ε∞ in a finite field, with that spectrum's dispersion.", "check_against_measurements": {"summary": "Against measurements on dense films and bulk glasses of oxides and oxynitrides, this method's mean error, and its root-mean-square error in a change, were: density 1% low and 5% (45 cases); Young's modulus 18% low and 21% (29 cases); index 1% high and 3% (34 cases); dielectric constant κ 3% low and 37% (76 cases); Tauc gap 13% low and 23% (31 cases, and 1 with no value). Over amorphous materials of all sorts, they were 1% high and 2% for 50 bond lengths, and 1% high and 13% for 53 coordination numbers. No formation energy or thermal conductivity was compared.", "properties": {"density": {"bar": "met", "least_change_taken_as_resolved": "12%"}, "Young's modulus": {"bar": "missed, with an error in a change of 21% (23% among films), against a bar of 11% and 64% for predicting no change", "least_change_taken_as_resolved": "26%"}, "refractive index": {"bar": "missed, with an error in a change of 4.1% among films, against a bar of 3.5% and 19% for predicting no change", "least_change_taken_as_resolved": "7%"}, "dielectric constant κ": {"bar": "missed, with an error in a change of 37% (45% among films), against a bar of 15% and 90% for predicting no change", "least_change_taken_as_resolved": "57%"}, "Tauc gap": {"bar": "missed, with an error in a change of 23%, against a bar of 9% and 39% for predicting no change", "least_change_taken_as_resolved": "26%"}, "mean bond length": {"bar": "missed, with an error in a change of 2.7% among films, against a bar of 2% and 22% for predicting no change", "least_change_taken_as_resolved": "4%"}, "mean coordination number": {"bar": "missed, with an error in a change of 13% (15% among films), against a bar of 10% and 69% for predicting no change", "least_change_taken_as_resolved": "17%"}}}, "atoms_in_the_cell": {"Hf": 21, "O": 66, "Ta": 8, "Zr": 2}, "density_g_per_cm3": 8.33, "youngs_modulus_gpa": 128.369, "mean_coordination": 6.323, "mean_bond_length_angstrom": 2.071, "formation_energy_ev_per_atom": -3.529, "bulk_modulus_gpa": 100.226, "shear_modulus_gpa": 49.889, "failures": [], "structure_from_the_learned_potential": {"cubic_cell_side_angstrom": 10.941, "positions_angstrom": {"Hf": [[5.377, 10.205, 7.797], [10.37, 5.942, 8.601], [1.74, 6.493, 4.118], [1.196, 1.53, 1.448], [4.462, 10.797, 0.019], [8.276, 0.564, 1.194], [4.607, 2.618, 7.916], [0.497, 6.576, 0.643], [2.468, 9.377, 2.257], [1.967, 8.295, 7.553], [6.302, 2.673, 0.114], [9.508, 3.51, 0.766], [10.082, 9.143, 2.428], [0.974, 10.706, 4.652], [2.819, 3.044, 4.35], [9.003, 5.907, 3.511], [7.793, 3.986, 6.46], [7.319, 9.444, 4.322], [3.254, 4.716, 1.41], [7.285, 5.314, 9.382], [10.16, 8.272, 5.454]], "O": [[4.612, 3.482, 0.673], [6.925, 0.409, 4.319], [1.822, 9.56, 9.124], [10.833, 1.115, 8.04], [9.801, 10.078, 0.583], [0.884, 0.631, 10.474], [5.983, 0.675, 0.915], [6.66, 5.545, 7.356], [7.765, 2.463, 1.548], [6.114, 3.425, 9.145], [4.63, 2.275, 3.936], [0.796, 10.716, 2.568], [8.592, 5.326, 5.315], [5.842, 3.367, 6.423], [0.812, 3.127, 0.15], [3.609, 7.402, 8.431], [1.555, 5.822, 2.228], [3.904, 5.035, 3.408], [2.912, 0.299, 1.284], [0.105, 7.653, 9.775], [0.396, 4.022, 8.232], [7.563, 2.948, 4.701], [8.292, 7.137, 9.302], [3.386, 7.712, 3.346], [3.593, 9.484, 6.871], [8.815, 7.979, 3.862], [9.684, 2.487, 9.734], [1.048, 8.7, 0.89], [4.987, 6.855, 5.513], [4.696, 0.932, 9.223], [10.313, 5.28, 10.558], [8.826, 4.717, 8.17], [8.27, 2.075, 7.29], [9.995, 10.144, 4.403], [6.938, 5.9, 3.123], [7.679, 4.333, 0.093], [2.574, 6.105, 10.865], [1.393, 1.659, 4.52], [5.695, 9.572, 5.709], [5.712, 8.392, 3.553], [2.59, 7.56, 5.697], [7.425, 10.451, 8.128], [5.576, 6.348, 9.585], [3.007, 10.131, 4.186], [8.115, 9.938, 2.436], [10.768, 6.479, 4.688], [6.304, 8.178, 7.749], [0.742, 9.427, 6.292], [4.79, 6.327, 1.347], [4.026, 4.918, 7.716], [9.66, 9.845, 8.882], [9.952, 7.217, 1.806], [3.934, 8.929, 0.938], [0.895, 8.491, 3.613], [1.879, 4.717, 5.185], [8.303, 8.986, 6.116], [9.799, 7.535, 7.334], [10.079, 1.631, 1.554], [2.294, 3.071, 2.308], [5.31, 1.028, 6.727], [9.84, 4.539, 2.372], [3.184, 2.835, 6.341], [2.552, 2.769, 8.753], [1.243, 6.337, 7.637], [7.82, 0.993, 10.199], [4.951, 9.326, 9.655]], "Ta": [[8.214, 8.602, 8.028], [5.219, 6.506, 3.175], [0.724, 2.338, 9.282], [6.073, 1.907, 5.036], [5.089, 6.523, 7.421], [4.095, 8.752, 5.064], [8.931, 1.013, 8.599], [0.233, 9.608, 10.142]], "Zr": [[4.148, 7.429, 10.458], [2.121, 4.425, 7.224]]}}, "structure_relaxed_by_dft": {"cubic_cell_side_angstrom": 10.865, "positions_angstrom": {"Hf": [[5.348, 10.153, 7.744], [10.315, 5.878, 8.546], [1.746, 6.433, 4.102], [1.162, 1.554, 1.628], [4.37, 10.75, 0.033], [8.161, 0.528, 1.203], [4.582, 2.618, 7.832], [0.506, 6.514, 0.627], [2.427, 9.32, 2.271], [1.92, 8.244, 7.539], [6.262, 2.611, 0.046], [9.416, 3.457, 0.777], [9.97, 9.045, 2.401], [0.893, 10.645, 4.608], [2.851, 3.051, 4.259], [8.956, 5.84, 3.474], [7.742, 3.997, 6.409], [7.289, 9.387, 4.315], [3.27, 4.718, 1.35], [7.243, 5.281, 9.329], [10.092, 8.17, 5.414]], "O": [[4.562, 3.444, 0.573], [6.97, 0.436, 4.255], [1.885, 9.522, 9.122], [10.79, 1.095, 7.998], [9.681, 9.99, 0.563], [0.877, 0.604, 10.491], [5.928, 0.621, 0.921], [6.631, 5.534, 7.307], [7.663, 2.43, 1.542], [6.115, 3.425, 9.017], [4.641, 2.247, 3.844], [0.714, 10.573, 2.545], [8.522, 5.386, 5.32], [5.785, 3.391, 6.312], [0.8, 3.085, 0.217], [3.567, 7.351, 8.37], [1.571, 5.802, 2.203], [3.884, 5.002, 3.405], [2.866, 0.332, 1.369], [0.169, 7.594, 9.67], [0.404, 3.966, 8.219], [7.563, 2.983, 4.629], [8.267, 7.085, 9.274], [3.351, 7.675, 3.327], [3.565, 9.43, 6.846], [8.741, 7.896, 3.846], [9.626, 2.456, 9.679], [1.006, 8.621, 0.912], [4.959, 6.805, 5.449], [4.713, 0.986, 9.193], [10.23, 5.221, 10.495], [8.776, 4.661, 8.117], [8.22, 2.047, 7.19], [9.848, 10.072, 4.38], [6.902, 5.839, 3.087], [7.606, 4.291, 0.109], [2.547, 6.065, 10.746], [1.365, 1.661, 4.144], [5.672, 9.543, 5.678], [5.657, 8.365, 3.529], [2.573, 7.511, 5.684], [7.392, 10.386, 8.092], [5.525, 6.304, 9.506], [2.945, 10.089, 4.185], [8.009, 9.79, 2.395], [10.702, 6.385, 4.636], [6.252, 8.138, 7.71], [0.72, 9.374, 6.264], [4.753, 6.319, 1.333], [4.002, 4.858, 7.627], [9.631, 9.772, 8.816], [9.862, 7.118, 1.795], [3.867, 8.896, 0.939], [0.853, 8.439, 3.658], [1.868, 4.662, 5.133], [8.259, 8.923, 6.092], [9.743, 7.462, 7.295], [9.965, 1.594, 1.585], [2.339, 3.128, 2.256], [5.311, 1.043, 6.666], [9.82, 4.448, 2.389], [3.115, 2.733, 6.261], [2.561, 2.738, 8.708], [1.24, 6.266, 7.553], [7.738, 1.017, 10.118], [4.907, 9.29, 9.6]], "Ta": [[8.176, 8.538, 7.993], [5.195, 6.475, 3.178], [0.748, 2.296, 9.289], [6.079, 1.919, 4.967], [5.046, 6.489, 7.369], [4.054, 8.719, 5.036], [8.877, 1.002, 8.523], [0.254, 9.566, 10.111]], "Zr": [[4.119, 7.411, 10.38], [2.09, 4.352, 7.163]]}}, "run_times": ["melt and quench on the learned potential PET-MAD-S 1.6 (with VASP's single points, to correct its pressure), 6 runs (97 to 100 atoms): 3,996 to 7,739 s each on 4 vCPUs (AMD EPYC, Intel Xeon).", "r²SCAN+rVV10 relaxation in VASP, 6 runs (97 to 100 atoms): 358 to 559 s each on 16 vCPUs (AMD EPYC).", "r²SCAN response to a field in VASP, 4 runs (97 to 100 atoms): 1,640 to 1,976 s each on 16 vCPUs (AMD EPYC).", "r²SCAN+rVV10 force constants in VASP, 4 runs (97 to 100 atoms): 487 to 813 s each on 16 vCPUs (AMD EPYC, Intel Xeon).", "r²SCAN+rVV10 elastic constants in VASP, 6 runs (97 to 100 atoms): 930 to 1,490 s each on 16 vCPUs (AMD EPYC, Intel Xeon).", "HSE06 levels in VASP, 4 runs (97 to 100 atoms): 274 to 375 s each on 16 vCPUs (AMD EPYC).", "r²SCAN optical spectrum in VASP, 4 runs (97 to 100 atoms): 541 to 926 s each on 16 vCPUs (AMD EPYC, Intel Xeon)."]}